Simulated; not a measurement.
{"formula": "LaCu5", "space_group": "P6/mmm", "property": "plasma frequency and Fermi velocity", "method": {"name": "r²SCAN", "program": "The DFT code and BoltzTraP2 26.3.1", "known_error": "In our tests on 28 metals, its plasma frequencies missed the measured ones by 13% in the median and were mostly too high, most of all in the magnets Fe and FeSn, at 1.7 and 2.6 times the measured."}, "notes": ["BoltzTraP2 interpolated the bands from 444 irreducible k-points. The sums over the Fermi surface are at 300 K, without spin–orbit coupling. The plasma frequency is Drude's, unscreened. All electrons are taken to have one mean free path λ, which isn't calculated. Correlations that make electrons heavier are left out."], "caution": "The crystal's structure or ground state is in some doubt; see the notes after the results.", "structure": {"cell": {"a": 5.146, "c": 4.067}, "sites": [["La", "1a", 0, 0, 0], ["Cu", "2c", "1/3", "2/3", 0], ["Cu", "3g", 0.5, 0, 0.5]], "relaxed_in": "r²SCAN", "starting_structure": "a calculated one from the Materials Project"}, "values": {"plasma_frequency_eV": 5.06, "rms_fermi_velocity_1e5_m_per_s": 4.98, "resistivity_times_mean_free_path_1e-16_ohm_m2": 10.4, "lowest_plasma_frequency_eV": 4.08, "highest_plasma_frequency_eV": 6.59, "resistivity_times_mean_free_path_along_best_axis_1e-16_ohm_m2": 6.64, "resistivity_times_mean_free_path_along_worst_axis_1e-16_ohm_m2": 14.4}, "ground_state": {"method": "r²SCAN", "program": "dft", "energy_above_hull_meV_per_atom": 0, "magnetic_order": "none"}, "notes_on_the_results": {"notes": ["The plasma frequency is 4.08 eV in the ab plane and 6.59 along c, with a root mean square of 5.06.", "The resistivity times λ is 14.4 × 10⁻¹⁶ Ω m² in the ab plane and 6.64 along c, with a harmonic mean of 10.4.", "The remaining notes are on the crystal's structure and ground state.", "Learned potentials relaxed some other structures of this formula and put them higher, and DFT didn't calculate them, so one may still be lower."]}, "run_times": {"this_property": ["r²SCAN single point with band energies, 4 runs (6 atoms, 640 k-points): from 10 s (bands at 84 k-points) to 33 s (bands at 320 k-points) on 4 vCPUs, summing to 92 s.", "r²SCAN single point with band energies (6 atoms, 640 k-points, bands at 444 k-points): 9 s on 16 vCPUs (AMD EPYC).", "BoltzTraP2, band interpolation and Boltzmann transport, 3 runs (6 atoms, 5 bands): from 6 s (84 irreducible k-points) to 7 s (444 irreducible k-points) on 4 vCPUs (AMD EPYC), summing to 19 s.", "Together these used 9.8 vCPU-minutes."]}}